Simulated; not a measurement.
{"case": "Zn in place of Ge or Si at the interface of Ge on Si(001)", "method": "The results below are calculated by density functional theory, and not measured. Each follows the name of its functional. The learned potential PET-MAD relaxed 161 starting structures. From its lowest and displacements of the best, r²SCAN in our DFT code (PAW, 500 eV, Gaussian smearing of 0.1 eV) relaxed 21 to 0.02 eV/Å on a shifted 3×3 k-mesh, and gave the listed sites' values on 7×7. The cell keeps the clean superlattice's size. HSE06, also in our DFT code, ran on the whole cell at r²SCAN's structures. Its value is its difference from r²SCAN on 3×3, added to r²SCAN's. Taking that on 2×2 instead moves the energies and shifts that are given by up to 0.01 eV. For 1 of HSE06's sites our DFT code warned that a state with a gap or unpaired electrons might lie lower, which wasn't pursued. Band edges are the bulk crystal's in the same functional, placed in the cell by the potential at its atoms. For the lower density, only each region's lowest site, and any undistorted rival of a distorted one, were relaxed again by r²SCAN in a wider cell, with spin where they had it and values on 4×4. The meshes leave a change of under about 0.03 eV between the densities unresolved. A site has spin only where a moment is given. Nothing has spin–orbit coupling.", "check_against_measurements": "Eight partition energies, of B, P and As between Si or Ge and SiGe and of Be and Zn at junctions on GaAs and InP, were compared with values worked out from measured concentrations, after scaling to the measured alloy where that differed. r²SCAN had the preferred side right in all eight and missed them by 0.05 eV (root mean square), and HSE06 by 0.07 eV, against 0.12 eV for guessing no preference. Arsenic was tested only against Ge, and the values on Si are means over two ordered alloys, of which that with 25% Ge gave P no preference. No measurement tested the segregation energies to the interface itself, the shifts, the offsets, any interstitial, any other dopant or host, or any other sort of junction.", "numerical_checks": "In 13 cases at such junctions, r²SCAN single points in VASP came within 0.02 eV of our DFT code's for one segregation energy each and any shift, and a finer k-mesh moved those by up to 0.02 eV. A longer search found no lower site for that energy. In eight more, with Li, Na, Cu, Br, Tl, Pb, Sc and Cd, r²SCAN in VASP came within 0.03 eV.", "limits": "This is one ordered interface at 0 K, with one dopant atom in each cell. It has no steps, dislocations, vacancies, clusters or second phases, which can dominate a real sample, and nothing tests whether so much of the dopant would dissolve.", "interface": "Calculated figures here are r²SCAN's, unless another method is named. The cell is a coherent (001) superlattice of 27 Å of Si and 29 Å of Ge, in the diamond structure, at r²SCAN's lattice constant of Si (a = 5.444 Å). The Ge is compressed by 4.1% in the plane. In r²SCAN the clean cell has a gap of only 0.17 eV on a k-mesh through Γ, so a small shift of the bands can move charge between the layers. The atoms and the period were relaxed in r²SCAN from the ideal lattice's sites. No intermixed or stepped interface was tried, and there are no dislocations.", "definitions": "The segregation energy is that of the cell with Zn on the lowest site found at the interface, less that with it on the lowest found in one side's interior, both in place of Ge or Si. It is negative where the dopant prefers the interface, which reaches from about 3.6 Å under the boundary to 2.9 Å over it. The boundary is the height at which Si, below, meets Ge. The energies in sites count from that lowest site at the interface. Every cell is neutral and has one dopant, so in an interior too the dopants form a sheet. Its carriers can pass to the other side, 1 to 2 nm away, so that reference isn't a bulk crystal's at a set Fermi level. The shift is the rise that the dopant gives to the bands of Ge against those of Si, from the electrostatic potential at each side's deep atoms, followed along its slope to the boundary. Only one of the cell's two interfaces is doped. An offset is the edge of Ge less that of Si. Zn was also tried as an interstitial, with DFT only where the potential put that near the lowest. Sites that replace different atoms are compared at the chemical potentials that the crystals Si and Ge set.", "dopant_density_in_1e14_per_cm2": 1.69, "segregation_energy_eV": {"from the interior of Si": {"r2SCAN": -0.81, "HSE06": -0.92}, "from the interior of Ge": {"r2SCAN": 0.12, "HSE06": 0.11}}, "band_offset_shift_eV": {"r2SCAN": null, "HSE06": null}, "lowest_site_at_the_interface": {"relaxed_in": "r2SCAN", "place": "the second atomic layer of Ge", "sort": "in place of Ge", "height_over_the_boundary_A": 2.2, "neighbours": "4 Ge at 2.40 to 2.43 Å", "replaces_atom": 85}, "partition_energy_eV": {"inside Ge less inside Si": {"r2SCAN": -0.92, "HSE06": -1.04}}, "band_offsets_eV": {"r2SCAN": {"clean": {"valence": 0.81, "conduction": 0.32}}, "HSE06": {"clean": {"valence": 0.87, "conduction": 0.27}}}, "at_a_lower_density_in_r2SCAN": {"dopant_density_in_1e14_per_cm2": 0.84, "segregation_energy_eV": {"from the interior of Si": -0.87, "from the interior of Ge": 0.17}, "band_offset_shift_eV": null, "neighbours_at_the_interface": "4 Ge at 2.37 Å"}, "sites": [{"relaxed_in": "r2SCAN", "place": "the interior of Si", "sort": "in place of Si", "height_over_the_boundary_A": -14.3, "neighbours": "4 Si at 2.40 Å", "replaces_atom": 37, "counts_as_the_interface": false, "energy_eV": {"r2SCAN": 0.81, "HSE06": 0.92}}, {"relaxed_in": "r2SCAN", "place": "the sixth atomic layer of Si", "sort": "in place of Si", "height_over_the_boundary_A": -7.5, "neighbours": "4 Si at 2.39 to 2.40 Å", "replaces_atom": 57, "counts_as_the_interface": false, "energy_eV": {"r2SCAN": 0.78}}, {"relaxed_in": "r2SCAN", "place": "the third atomic layer of Si", "sort": "in place of Si", "height_over_the_boundary_A": -3.4, "neighbours": "4 Si at 2.39 Å", "replaces_atom": 69, "counts_as_the_interface": true, "energy_eV": {"r2SCAN": 0.68}, "band_offset_shift_eV": {"r2SCAN": null}}, {"relaxed_in": "r2SCAN", "place": "the second atomic layer of Si", "sort": "in place of Si", "height_over_the_boundary_A": -2.1, "neighbours": "4 Si at 2.38 to 2.39 Å", "replaces_atom": 73, "counts_as_the_interface": true, "energy_eV": {"r2SCAN": 0.63}, "band_offset_shift_eV": {"r2SCAN": null}}, {"relaxed_in": "r2SCAN", "place": "the first atomic layer of Si", "sort": "in place of Si", "height_over_the_boundary_A": -0.8, "neighbours": "2 Si at 2.36 Å and 2 Ge at 2.46 Å", "replaces_atom": 77, "counts_as_the_interface": true, "energy_eV": {"r2SCAN": 0.36}, "band_offset_shift_eV": {"r2SCAN": null}}, {"relaxed_in": "r2SCAN", "place": "the first atomic layer of Ge", "sort": "in place of Ge", "height_over_the_boundary_A": 0.6, "neighbours": "2 Si at 2.35 Å and 2 Ge at 2.45 Å", "replaces_atom": 81, "counts_as_the_interface": true, "energy_eV": {"r2SCAN": 0.25}, "band_offset_shift_eV": {"r2SCAN": null}}, {"relaxed_in": "r2SCAN", "place": "the second atomic layer of Ge", "sort": "in place of Ge", "height_over_the_boundary_A": 2.2, "neighbours": "4 Ge at 2.40 to 2.43 Å", "replaces_atom": 85, "counts_as_the_interface": true, "energy_eV": {"r2SCAN": 0.0, "HSE06": 0.0}, "band_offset_shift_eV": {"r2SCAN": null, "HSE06": null}}, {"relaxed_in": "r2SCAN", "place": "the interior of Ge", "sort": "in place of Ge", "height_over_the_boundary_A": 13.8, "neighbours": "4 Ge at 2.41 Å", "replaces_atom": 117, "counts_as_the_interface": false, "energy_eV": {"r2SCAN": -0.12, "HSE06": -0.11}}], "change_in_an_electrons_potential_energy": {"about": "In r²SCAN, with the dopant on that lowest site: the median over the other atoms in slices of 4 Å, against the deep atoms of Si.", "height_over_the_boundary_A": [-26, -22, -18, -14, -10, -6, -2, 2, 7, 10, 14, 18, 22, 25, 28], "eV": [-0.16, -0.12, -0.07, -0.01, 0.05, 0.11, 0.2, 0.17, 0.0, -0.13, -0.2, -0.23, -0.23, -0.21, -0.19]}, "why_null": ["For r²SCAN's shift, HSE06's shift, the lower density's shift and a shift in sites: the doped cell has a partly filled band or bent bands, so that the shift depends on where it's read."], "structures": {"about": "Cartesian positions in Å, both relaxed in r²SCAN. The doped one has the lowest site at the interface, and began from PET-MAD's relaxed structure. Atoms count from 1.", "cell": [[7.6995, 0.0, 0.0], [0.0, 7.6995, 0.0], [0.0, 0.0, 56.3538]], "boundary_z": 27.24, "clean": ["Si -0.001 0.001 0.698", "Si -0.001 3.850 0.698", "Si 3.849 0.000 0.698", "Si 3.849 3.850 0.699", "Si 1.924 0.000 2.054", "Si 1.924 3.850 2.054", "Si 5.774 0.000 2.054", "Si 5.774 3.850 2.054", "Si 1.924 1.925 3.415", "Si 1.924 5.775 3.416", "Si 5.774 1.925 3.415", "Si 5.774 5.775 3.416", "Si -0.001 1.925 4.776", "Si -0.001 5.775 4.776", "Si 3.849 1.925 4.776", "Si 3.849 5.775 4.776", "Si -0.001 0.000 6.136", "Si -0.001 3.850 6.136", "Si 3.849 0.000 6.137", "Si 3.849 3.850 6.136", "Si 1.924 0.000 7.497", "Si 1.924 3.850 7.497", "Si 5.774 0.001 7.497", "Si 5.774 3.850 7.497", "Si 1.924 1.925 8.858", "Si 1.924 5.775 8.857", "Si 5.774 1.926 8.857", "Si 5.774 5.775 8.857", "Si -0.001 1.925 10.218", "Si -0.001 5.775 10.218", "Si 3.849 1.925 10.218", "Si 3.849 5.775 10.218", "Si -0.001 0.000 11.578", "Si -0.001 3.850 11.578", "Si 3.849 0.000 11.578", "Si 3.849 3.850 11.578", "Si 1.924 0.000 12.939", "Si 1.924 3.850 12.939", "Si 5.774 0.000 12.939", "Si 5.774 3.850 12.939", "Si 1.924 1.925 14.299", "Si 1.924 5.775 14.299", "Si 5.774 1.925 14.299", "Si 5.774 5.775 14.299", "Si -0.001 1.925 15.660", "Si -0.001 5.774 15.660", "Si 3.849 1.925 15.660", "Si 3.849 5.775 15.660", "Si -0.001 0.000 17.020", "Si -0.001 3.850 17.020", "Si 3.849 0.000 17.020", "Si 3.849 3.850 17.020", "Si 1.924 0.000 18.381", "Si 1.924 3.850 18.381", "Si 5.774 0.000 18.381", "Si 5.774 3.850 18.381", "Si 1.925 1.925 19.741", "Si 1.924 5.775 19.741", "Si 5.774 1.925 19.741", "Si 5.774 5.775 19.741", "Si 0.000 1.924 21.102", "Si -0.001 5.774 21.102", "Si 3.850 1.924 21.102", "Si 3.849 5.774 21.101", "Si -0.001 -0.001 22.462", "Si -0.001 3.849 22.462", "Si 3.849 -0.001 22.462", "Si 3.849 3.849 22.462", "Si 1.924 -0.001 23.822", "Si 1.924 3.849 23.823", "Si 5.773 0.000 23.822", "Si 5.774 3.849 23.823", "Si 1.924 1.924 25.184", "Si 1.925 5.774 25.184", "Si 5.774 1.924 25.184", "Si 5.774 5.774 25.184", "Si -0.001 1.924 26.540", "Si 0.000 5.774 26.540", "Si 3.849 1.924 26.540", "Si 3.849 5.774 26.540", "Ge -0.002 -0.001 27.943", "Ge -0.001 3.849 27.943", "Ge 3.848 -0.001 27.943", "Ge 3.849 3.849 27.943", "Ge 1.923 0.000 29.405", "Ge 1.924 3.849 29.405", "Ge 5.773 -0.001 29.405", "Ge 5.774 3.850 29.404", "Ge 1.925 1.925 30.861", "Ge 1.925 5.774 30.861", "Ge 5.775 1.925 30.861", "Ge 5.775 5.774 30.861", "Ge 0.000 1.925 32.319", "Ge 0.000 5.775 32.319", "Ge 3.850 1.925 32.318", "Ge 3.850 5.774 32.319", "Ge -0.001 0.000 33.777", "Ge -0.001 3.850 33.777", "Ge 3.849 0.000 33.776", "Ge 3.848 3.849 33.777", "Ge 1.924 0.001 35.235", "Ge 1.924 3.850 35.235", "Ge 5.774 0.000 35.235", "Ge 5.774 3.850 35.235", "Ge 1.925 1.925 36.694", "Ge 1.924 5.775 36.692", "Ge 5.775 1.925 36.693", "Ge 5.774 5.775 36.693", "Ge 0.000 1.924 38.151", "Ge -0.001 5.775 38.151", "Ge 3.850 1.926 38.151", "Ge 3.849 5.775 38.151", "Ge 0.000 0.000 39.610", "Ge -0.001 3.850 39.609", "Ge 3.849 0.001 39.609", "Ge 3.849 3.851 39.609", "Ge 1.925 0.001 41.067", "Ge 1.924 3.851 41.067", "Ge 5.774 0.000 41.067", "Ge 5.774 3.850 41.067", "Ge 1.924 1.926 42.525", "Ge 1.924 5.775 42.525", "Ge 5.774 1.925 42.525", "Ge 5.774 5.774 42.526", "Ge -0.001 1.926 43.983", "Ge -0.001 5.775 43.983", "Ge 3.849 1.925 43.983", "Ge 3.849 5.775 43.983", "Ge 0.000 0.001 45.441", "Ge 0.000 3.850 45.441", "Ge 3.850 0.000 45.441", "Ge 3.850 3.850 45.442", "Ge 1.925 0.000 46.899", "Ge 1.925 3.849 46.899", "Ge 5.775 0.001 46.899", "Ge 5.775 3.851 46.900", "Ge 1.924 1.925 48.357", "Ge 1.924 5.774 48.357", "Ge 5.773 1.926 48.357", "Ge 5.774 5.776 48.357", "Ge -0.001 1.925 49.815", "Ge 0.000 5.775 49.816", "Ge 3.849 1.925 49.816", "Ge 3.849 5.775 49.815", "Ge 0.000 0.001 51.274", "Ge 0.000 3.850 51.273", "Ge 3.850 0.000 51.273", "Ge 3.850 3.851 51.273", "Ge 1.925 0.001 52.732", "Ge 1.925 3.850 52.731", "Ge 5.775 0.000 52.731", "Ge 5.775 3.850 52.731", "Ge 1.924 1.926 54.187", "Ge 1.924 5.775 54.187", "Ge 5.774 1.925 54.187", "Ge 5.774 5.775 54.187", "Ge -0.001 1.925 55.649", "Ge -0.001 5.775 55.649", "Ge 3.849 1.925 55.649", "Ge 3.849 5.775 55.649"], "doped": ["Si 0.008 0.005 0.702", "Si 0.008 3.854 0.702", "Si 3.858 0.005 0.702", "Si 3.858 3.854 0.702", "Si 1.933 0.005 2.055", "Si 1.933 3.854 2.055", "Si 5.783 0.005 2.055", "Si 5.783 3.854 2.055", "Si 1.933 1.930 3.414", "Si 1.933 5.779 3.414", "Si 5.783 1.930 3.414", "Si 5.783 5.779 3.414", "Si 0.008 1.930 4.772", "Si 0.008 5.779 4.772", "Si 3.858 1.930 4.772", "Si 3.858 5.779 4.772", "Si 0.008 0.005 6.130", "Si 0.008 3.854 6.130", "Si 3.858 0.005 6.130", "Si 3.858 3.854 6.130", "Si 1.933 0.005 7.488", "Si 1.933 3.854 7.488", "Si 5.783 0.005 7.488", "Si 5.783 3.855 7.488", "Si 1.933 1.929 8.846", "Si 1.933 5.780 8.846", "Si 5.783 1.930 8.846", "Si 5.783 5.779 8.846", "Si 0.009 1.929 10.203", "Si 0.009 5.780 10.203", "Si 3.858 1.929 10.203", "Si 3.858 5.780 10.203", "Si 0.009 0.005 11.562", "Si 0.009 3.855 11.561", "Si 3.858 0.005 11.562", "Si 3.858 3.854 11.561", "Si 1.933 0.005 12.920", "Si 1.933 3.855 12.919", "Si 5.783 0.005 12.919", "Si 5.783 3.854 12.918", "Si 1.933 1.930 14.278", "Si 1.933 5.779 14.278", "Si 5.783 1.930 14.276", "Si 5.783 5.779 14.276", "Si 0.008 1.930 15.635", "Si 0.008 5.779 15.635", "Si 3.859 1.930 15.635", "Si 3.859 5.779 15.635", "Si 0.007 0.005 16.991", "Si 0.008 3.855 16.994", "Si 3.860 0.005 16.991", "Si 3.859 3.855 16.994", "Si 1.933 0.005 18.345", "Si 1.933 3.854 18.352", "Si 5.783 0.005 18.351", "Si 5.783 3.854 18.354", "Si 1.933 1.926 19.705", "Si 1.933 5.783 19.705", "Si 5.783 1.928 19.711", "Si 5.783 5.781 19.711", "Si 0.011 1.926 21.066", "Si 0.011 5.783 21.066", "Si 3.856 1.926 21.066", "Si 3.856 5.783 21.066", "Si 0.011 0.005 22.430", "Si 0.015 3.855 22.415", "Si 3.856 0.005 22.430", "Si 3.851 3.855 22.415", "Si 1.933 0.005 23.795", "Si 1.933 3.855 23.784", "Si 5.783 0.005 23.789", "Si 5.783 3.855 23.754", "Si 1.933 1.935 25.151", "Si 1.933 5.774 25.151", "Si 5.783 1.947 25.125", "Si 5.783 5.762 25.125", "Si -0.005 1.928 26.495", "Si -0.005 5.781 26.495", "Si 3.872 1.928 26.495", "Si 3.872 5.781 26.495", "Ge 0.046 0.005 27.882", "Ge 0.006 3.854 27.912", "Ge 3.820 0.005 27.882", "Ge 3.861 3.854 27.912", "Zn 1.933 0.004 29.372", "Ge 1.933 3.854 29.380", "Ge 5.783 0.005 29.370", "Ge 5.783 3.854 29.385", "Ge 1.933 1.896 30.898", "Ge 1.933 5.813 30.899", "Ge 5.783 1.924 30.844", "Ge 5.783 5.784 30.844", "Ge 0.004 1.948 32.327", "Ge 0.004 5.760 32.327", "Ge 3.863 1.948 32.327", "Ge 3.863 5.760 32.327", "Ge -0.002 0.005 33.781", "Ge -0.013 3.854 33.821", "Ge 3.868 0.005 33.781", "Ge 3.880 3.854 33.821", "Ge 1.933 0.004 35.231", "Ge 1.933 3.854 35.246", "Ge 5.783 0.004 35.253", "Ge 5.783 3.854 35.293", "Ge 1.933 1.924 36.705", "Ge 1.933 5.784 36.705", "Ge 5.783 1.918 36.727", "Ge 5.783 5.790 36.726", "Ge 0.014 1.925 38.171", "Ge 0.014 5.783 38.171", "Ge 3.853 1.925 38.171", "Ge 3.853 5.783 38.171", "Ge 0.013 0.004 39.632", "Ge 0.011 3.854 39.623", "Ge 3.853 0.004 39.632", "Ge 3.856 3.854 39.624", "Ge 1.933 0.004 41.092", "Ge 1.933 3.854 41.084", "Ge 5.783 0.004 41.082", "Ge 5.783 3.854 41.078", "Ge 1.933 1.932 42.544", "Ge 1.933 5.777 42.544", "Ge 5.783 1.930 42.538", "Ge 5.783 5.778 42.538", "Ge 0.007 1.930 43.998", "Ge 0.007 5.778 43.998", "Ge 3.860 1.930 43.998", "Ge 3.860 5.778 43.998", "Ge 0.008 0.004 45.455", "Ge 0.007 3.854 45.456", "Ge 3.859 0.004 45.454", "Ge 3.859 3.854 45.456", "Ge 1.933 0.005 46.911", "Ge 1.933 3.854 46.912", "Ge 5.783 0.005 46.913", "Ge 5.783 3.854 46.915", "Ge 1.933 1.929 48.369", "Ge 1.933 5.779 48.369", "Ge 5.783 1.929 48.371", "Ge 5.783 5.780 48.371", "Ge 0.009 1.929 49.827", "Ge 0.009 5.779 49.827", "Ge 3.858 1.929 49.827", "Ge 3.858 5.779 49.827", "Ge 0.009 0.005 51.284", "Ge 0.009 3.854 51.284", "Ge 3.858 0.005 51.284", "Ge 3.858 3.854 51.284", "Ge 1.933 0.005 52.741", "Ge 1.933 3.854 52.740", "Ge 5.783 0.005 52.740", "Ge 5.783 3.854 52.740", "Ge 1.933 1.930 54.195", "Ge 1.933 5.779 54.195", "Ge 5.783 1.930 54.195", "Ge 5.783 5.779 54.195", "Ge 0.008 1.930 55.655", "Ge 0.008 5.779 55.655", "Ge 3.858 1.930 55.655", "Ge 3.858 5.779 55.655"]}, "notes_on_the_results": {"warnings": ["In r²SCAN Zn lies lower inside Ge than on any site that was found at the interface."]}, "run_times": ["r²SCAN relaxation in our DFT code, 22 runs (160 to 161 atoms): 106 to 475 s each on 16 vCPUs (AMD EPYC).", "search of the dopant's sites with the learned potential PET-MAD (160 atoms): 282 s on 16 vCPUs (Intel Xeon).", "r²SCAN single point in our DFT code, 18 runs (2 to 160 atoms): 4 to 772 s each on 16 vCPUs (AMD EPYC).", "r²SCAN single point in our DFT code, 13 runs (160 to 320 atoms): 180 to 402 s each on 32 vCPUs (AMD EPYC).", "r²SCAN relaxation in our DFT code, 11 runs (160 to 320 atoms): 99 to 352 s each on 32 vCPUs (AMD EPYC).", "r²SCAN single point in our DFT code, 7 runs (160 atoms): 240 to 579 s each on 60 vCPUs (AMD EPYC, Intel Xeon).", "HSE06 single point in our DFT code, 8 runs (160 atoms): 99 to 279 s each on 32 vCPUs (AMD EPYC).", "HSE06 single point in our DFT code, 2 runs (2 atoms): 7 to 8 s each on 16 vCPUs (AMD EPYC).", "r²SCAN band edges of a bulk crystal in our DFT code, 4 runs (2 atoms): 4 to 6 s each on 16 vCPUs (AMD EPYC).", "HSE06 band edges of a bulk crystal in our DFT code, 2 runs (2 atoms): 6 to 8 s each on 16 vCPUs (AMD EPYC)."]}